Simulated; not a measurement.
{"material": "amorphous Mg₀.₉Zn₀.₁O₁ on 4H-SiC", "family": "amorphous insulators on GaN and silicon carbide", "design": {"channel": "4H-SiC", "host": "Mg", "guest": "Zn", "share": 0.1, "nitrogen": 0}, "what": "one cell of amorphous Mg₀.₉Zn₀.₁O₁", "formula": "Mg60Zn7O67", "method": "Quenched from the melt with the learned potential PET-MAD, which also gave the vibrations, and relaxed with its cell in r²SCAN (our DFT code). The gap with vibrations is from one snapshot, so its difference from the gap at rest is noisy. A gap is at Γ. It passes over one filled level for every 20 anions, and up to as many empty ones that are spread over fewer than ten atoms. The optical permittivity is from r²SCAN in VASP.", "check_against_measurements": {"summary": "Barriers for holes were compared with 18 photoemission values from three groups, mostly of simple oxides on GaN. A change of insulator within one group's values was 0.63 eV off, against 1.03 eV for predicting no change, but among the metal oxides alone it was hardly better than predicting no change. Barriers for electrons failed the same check (1.6 eV off, no better than no change), and oxynitrides, the interface's own dipole and the other properties are unchecked.", "properties": {"barrier for holes": {"bar": "missed, with an error in a change of 0.63 eV, where 0.5 was allowed and predicting no change gives 1.03", "least_change_taken_as_resolved": "0.65 eV"}}, "failed": {"barrier for electrons": "an error in a change of 1.63 eV, against a bar of 0.50 and 1.60 for predicting no change"}}, "known_limit": "Against 12 measured cases on GaN and SiC, ten of this method's conduction edges were within about 0.8 eV, as often high as low. MgO's was about 3 eV too low, and that of an oxide of Al and Ti 1.5 eV too high. So a change in the barrier for electrons between insulators was no better than predicting none.", "caveats": ["By our own rule, a cell is partly crystallised if its cations' strongest Bragg peak is over half a perfect crystal's. Glassy ones have 0.15 to 0.4 of it, and some lie between.", "The hybrid's gaps of these glasses can miss those of real films by about 2 eV either way. Silica's is 9.9 eV against a measured 8.9 (Afanas'ev and Stesmans, 2000), and MgO's barriers on GaN are 2.3 eV for holes and 0.1 for electrons, against a measured 1.2 and 2.8 (Supardan and colleagues, 2019)."], "quench_ps": 15.0, "partly_crystallised": false, "density_g_cm3": 3.258, "optical_permittivity_zz": 3.051, "gap_ev": {"r2scan": 3.126, "hse06": 4.131, "dielectric_dependent_pbe0": 5.605, "dielectric_dependent_pbe0_with_vibrations": 5.391}, "cations": {"Mg": {"anions_around": 4.617, "median_bond_angstrom": 2.028}, "Zn": {"anions_around": 4.0, "median_bond_angstrom": 1.988}}, "largest_force_left_ev_angstrom": 0.029, "structure_from_learned_potential": {"lattice_angstrom": [[11.535, 0.0, 0.0], [0.0, 11.535, 0.0], [0.0, 0.0, 11.535]], "sites_fractional": [["O", 0.6787, 0.4055, 0.5516], ["Mg", 0.996, 0.6538, 0.441], ["O", 0.8766, 0.2161, 0.8983], ["O", 0.4197, 0.9132, 0.1502], ["Mg", 0.1479, 0.7521, 0.6536], ["O", 0.1816, 0.8428, 0.5119], ["Mg", 0.8433, 0.4661, 0.3284], ["Mg", 0.5124, 0.7581, 0.3732], ["Mg", 0.0878, 0.2737, 0.662], ["O", 0.9453, 0.403, 0.2153], ["Mg", 0.7494, 0.7374, 0.4422], ["O", 0.866, 0.7553, 0.8718], ["O", 0.7125, 0.2184, 0.6972], ["O", 0.9984, 0.9146, 0.1941], ["Mg", 0.3168, 0.4127, 0.0704], ["O", 0.9472, 0.3923, 0.6801], ["Mg", 0.4823, 0.9885, 0.9987], ["Mg", 0.8278, 0.0981, 0.6799], ["Mg", 0.2092, 0.6436, 0.9984], ["O", 0.3439, 0.4442, 0.8955], ["Mg", 0.6048, 0.3668, 0.7], ["O", 0.764, 0.7764, 0.1456], ["Mg", 0.7661, 0.8438, 0.9916], ["O", 0.3541, 0.6436, 0.362], ["Mg", 0.8275, 0.3232, 0.7755], ["O", 0.8091, 0.0069, 0.0363], ["Zn", 0.0525, 0.5223, 0.7202], ["O", 0.2072, 0.8156, 0.0511], ["Mg", 0.9806, 0.0121, 0.0539], ["O", 0.4143, 0.8875, 0.4225], ["O", 0.8031, 0.066, 0.2754], ["O", 0.1328, 0.6189, 0.8423], ["Mg", 0.8733, 0.2397, 0.2503], ["Mg", 0.0664, 0.3622, 0.3407], ["O", 0.3276, 0.2364, 0.0805], ["Mg", 0.7483, 0.0977, 0.91], ["Zn", 0.5263, 0.2226, 0.3229], ["Mg", 0.2543, 0.9633, 0.1235], ["Mg", 0.8315, 0.4863, 0.5833], ["Zn", 0.0783, 0.0503, 0.2571], ["Mg", 0.0755, 0.7696, 0.1569], ["Mg", 0.3426, 0.3464, 0.3755], ["O", 0.5924, 0.1489, 0.4562], ["Mg", 0.8035, 0.3465, 0.9951], ["Mg", 0.1929, 0.3726, 0.8688], ["Mg", 0.3908, 0.599, 0.5239], ["O", 0.3654, 0.1746, 0.3874], ["Zn", 0.6284, 0.3829, 0.1844], ["O", 0.5774, 0.1284, 0.941], ["O", 0.044, 0.2062, 0.2743], ["O", 0.6889, 0.3904, 0.8606], ["Mg", 0.1682, 0.2567, 0.1564], ["O", 0.1357, 0.0903, 0.0865], ["O", 0.7659, 0.9842, 0.7857], ["O", 0.5029, 0.4001, 0.0767], ["Mg", 0.7072, 0.1018, 0.1451], ["O", 0.2269, 0.3905, 0.2609], ["Mg", 0.4414, 0.5507, 0.2346], ["Mg", 0.3189, 0.0634, 0.7543], ["Mg", 0.9581, 0.1703, 0.468], ["Mg", 0.2031, 0.5716, 0.2848], ["Mg", 0.3257, 0.5832, 0.7981], ["O", 0.3157, 0.6798, 0.656], ["Mg", 0.8388, 0.8887, 0.2537], ["O", 0.995, 0.1301, 0.674], ["O", 0.2714, 0.0767, 0.5892], ["O", 0.8126, 0.0723, 0.5186], ["O", 0.0128, 0.6457, 0.6168], ["Zn", 0.0219, 0.1409, 0.846], ["O", 0.5957, 0.8649, 0.9964], ["Zn", 0.1765, 0.4441, 0.5285], ["O", 0.089, 0.5152, 0.4108], ["Mg", 0.6394, 0.8989, 0.6943], ["Mg", 0.6948, 0.0245, 0.4011], ["O", 0.5652, 0.6406, 0.4895], ["O", 0.6955, 0.5132, 0.2602], ["Mg", 0.5992, 0.8472, 0.1724], ["O", 0.1402, 0.3698, 0.0262], ["Mg", 0.2725, 0.7982, 0.371], ["O", 0.753, 0.8187, 0.5928], ["Zn", 0.5619, 0.1399, 0.7697], ["O", 0.4636, 0.2496, 0.6871], ["O", 0.5247, 0.6953, 0.1974], ["O", 0.1925, 0.4149, 0.7006], ["O", 0.8916, 0.4901, 0.9544], ["O", 0.541, 0.1164, 0.1927], ["O", 0.4957, 0.5035, 0.7298], ["O", 0.8347, 0.5853, 0.4452], ["Mg", 0.1947, 0.9007, 0.8996], ["O", 0.632, 0.5998, 0.973], ["Mg", 0.0683, 0.8749, 0.3829], ["O", 0.1256, 0.7279, 0.3102], ["Mg", 0.5492, 0.7288, 0.9112], ["Mg", 0.527, 0.4658, 0.9177], ["Mg", 0.6047, 0.6295, 0.6599], ["O", 0.5012, 0.396, 0.3232], ["O", 0.6579, 0.8619, 0.343], ["O", 0.1162, 0.2747, 0.4922], ["Mg", 0.9187, 0.9059, 0.8119], ["O", 0.9078, 0.8139, 0.4019], ["O", 0.051, 0.0306, 0.4525], ["O", 0.3449, 0.4347, 0.5201], ["O", 0.0558, 0.6278, 0.0761], ["O", 0.9866, 0.873, 0.6644], ["Mg", 0.0127, 0.4658, 0.0791], ["Mg", 0.4043, 0.0134, 0.2997], ["Mg", 0.7565, 0.5536, 0.8695], ["O", 0.7426, 0.2691, 0.1314], ["Mg", 0.7228, 0.2436, 0.5143], ["O", 0.3759, 0.7111, 0.9138], ["Mg", 0.4917, 0.2274, 0.0626], ["Mg", 0.3683, 0.3859, 0.683], ["Mg", 0.617, 0.4913, 0.4209], ["O", 0.8543, 0.3025, 0.4119], ["O", 0.3085, 0.5843, 0.1281], ["O", 0.765, 0.587, 0.7056], ["Mg", 0.9775, 0.6407, 0.9292], ["Mg", 0.2044, 0.1289, 0.4406], ["Mg", 0.2403, 0.1529, 0.9692], ["O", 0.5534, 0.7659, 0.7489], ["Mg", 0.3269, 0.9158, 0.5643], ["O", 0.246, 0.8954, 0.7359], ["Mg", 0.8681, 0.7221, 0.6835], ["Mg", 0.3881, 0.799, 0.7605], ["Mg", 0.1058, 0.9897, 0.6158], ["O", 0.3271, 0.0148, 0.9271], ["Mg", 0.3819, 0.7472, 0.0965], ["Mg", 0.4451, 0.139, 0.5506], ["O", 0.0396, 0.978, 0.899], ["Mg", 0.8844, 0.9175, 0.534], ["Mg", 0.6783, 0.6307, 0.1374], ["O", 0.2294, 0.9744, 0.2945], ["O", 0.1811, 0.2039, 0.8191], ["O", 0.4855, 0.0045, 0.6852]]}, "structure_after_r2scan": {"lattice_angstrom": [[11.195, -0.013, 0.124], [-0.013, 11.478, 0.09], [0.124, 0.09, 11.853]], "sites_fractional": [["O", 0.6759, 0.4085, 0.5576], ["Mg", 0.9989, 0.6575, 0.4422], ["O", 0.8718, 0.2156, 0.8982], ["O", 0.4167, 0.9219, 0.1489], ["Mg", 0.1457, 0.7511, 0.6532], ["O", 0.182, 0.8346, 0.5084], ["Mg", 0.8548, 0.4723, 0.327], ["Mg", 0.5171, 0.7606, 0.3673], ["Mg", 0.0902, 0.2694, 0.6652], ["O", 0.9586, 0.4016, 0.2187], ["Mg", 0.7468, 0.7396, 0.4493], ["O", 0.8624, 0.7516, 0.8711], ["O", 0.7095, 0.2183, 0.6992], ["O", 0.9958, 0.9072, 0.1885], ["Mg", 0.3162, 0.411, 0.0816], ["O", 0.9485, 0.389, 0.6817], ["Mg", 0.4752, 0.9884, 0.9924], ["Mg", 0.8266, 0.0962, 0.6801], ["Mg", 0.2231, 0.6308, 0.9906], ["O", 0.3363, 0.4684, 0.9159], ["Mg", 0.6009, 0.3666, 0.7044], ["O", 0.7672, 0.7789, 0.139], ["Mg", 0.7634, 0.8439, 0.988], ["O", 0.3587, 0.6442, 0.3612], ["Mg", 0.8246, 0.3216, 0.7765], ["O", 0.8011, 0.0076, 0.0381], ["Zn", 0.0512, 0.5211, 0.7246], ["O", 0.21, 0.8167, 0.0552], ["Mg", 0.9756, 0.0038, 0.0512], ["O", 0.4161, 0.8911, 0.4157], ["O", 0.8181, 0.0709, 0.2773], ["O", 0.1312, 0.6221, 0.8356], ["Mg", 0.8776, 0.2463, 0.2524], ["Mg", 0.0741, 0.3613, 0.3441], ["O", 0.3275, 0.2271, 0.0829], ["Mg", 0.7428, 0.0947, 0.911], ["Zn", 0.531, 0.224, 0.326], ["Mg", 0.2437, 0.9647, 0.1291], ["Mg", 0.8362, 0.4887, 0.5849], ["Zn", 0.056, 0.0482, 0.2506], ["Mg", 0.0772, 0.7611, 0.1552], ["Mg", 0.344, 0.3481, 0.3753], ["O", 0.5926, 0.1501, 0.4578], ["Mg", 0.7959, 0.345, 0.9896], ["Mg", 0.1983, 0.3741, 0.8722], ["Mg", 0.3912, 0.6037, 0.5194], ["O", 0.3639, 0.1758, 0.3851], ["Zn", 0.6329, 0.3865, 0.1891], ["O", 0.57, 0.1301, 0.9377], ["O", 0.0533, 0.202, 0.2924], ["O", 0.682, 0.3919, 0.8601], ["Mg", 0.1659, 0.2527, 0.1595], ["O", 0.1228, 0.093, 0.0884], ["O", 0.7648, 0.9824, 0.7893], ["O", 0.5058, 0.3957, 0.0821], ["Mg", 0.7175, 0.1041, 0.1518], ["O", 0.2338, 0.3908, 0.2568], ["Mg", 0.446, 0.5539, 0.237], ["Mg", 0.3113, 0.0655, 0.7509], ["Mg", 0.9568, 0.1713, 0.4605], ["Mg", 0.205, 0.5718, 0.2838], ["Mg", 0.3294, 0.5848, 0.7886], ["O", 0.3236, 0.6886, 0.6505], ["Mg", 0.8364, 0.8786, 0.2572], ["O", 0.9985, 0.1226, 0.6846], ["O", 0.2708, 0.0732, 0.5839], ["O", 0.8116, 0.0765, 0.5223], ["O", 0.012, 0.6376, 0.6126], ["Zn", 0.0207, 0.1364, 0.8493], ["O", 0.589, 0.8628, 0.994], ["Zn", 0.1675, 0.446, 0.5316], ["O", 0.0866, 0.5145, 0.4087], ["Mg", 0.6417, 0.8972, 0.6961], ["Mg", 0.7004, 0.0281, 0.4014], ["O", 0.5715, 0.6467, 0.4877], ["O", 0.7039, 0.5188, 0.2564], ["Mg", 0.599, 0.8542, 0.1668], ["O", 0.1397, 0.361, 0.0266], ["Mg", 0.2749, 0.7957, 0.3698], ["O", 0.7541, 0.8224, 0.5917], ["Zn", 0.5564, 0.1359, 0.7689], ["O", 0.4555, 0.2438, 0.6842], ["O", 0.5263, 0.7019, 0.1981], ["O", 0.1971, 0.4162, 0.7042], ["O", 0.8895, 0.489, 0.9547], ["O", 0.5482, 0.1178, 0.2004], ["O", 0.4843, 0.5001, 0.725], ["O", 0.8296, 0.5842, 0.4453], ["Mg", 0.2001, 0.8905, 0.9009], ["O", 0.6279, 0.6009, 0.9745], ["Mg", 0.0741, 0.8781, 0.3813], ["O", 0.127, 0.7273, 0.3069], ["Mg", 0.5443, 0.7292, 0.9095], ["Mg", 0.5228, 0.4659, 0.9277], ["Mg", 0.6024, 0.6272, 0.6584], ["O", 0.5094, 0.3987, 0.3259], ["O", 0.6654, 0.8661, 0.3373], ["O", 0.1162, 0.2754, 0.4974], ["Mg", 0.9218, 0.9027, 0.8096], ["O", 0.9098, 0.8137, 0.4036], ["O", 0.044, 0.0246, 0.4635], ["O", 0.3412, 0.4396, 0.5118], ["O", 0.0606, 0.6233, 0.0696], ["O", 0.9869, 0.8657, 0.6653], ["Mg", 0.0117, 0.4619, 0.0767], ["Mg", 0.4029, 0.0185, 0.2953], ["Mg", 0.7553, 0.5581, 0.8681], ["O", 0.749, 0.272, 0.1326], ["Mg", 0.7203, 0.2465, 0.5193], ["O", 0.3669, 0.7204, 0.9058], ["Mg", 0.4964, 0.223, 0.0691], ["Mg", 0.367, 0.3844, 0.6633], ["Mg", 0.631, 0.4965, 0.4222], ["O", 0.8513, 0.3066, 0.4097], ["O", 0.312, 0.5877, 0.133], ["O", 0.7652, 0.5855, 0.7062], ["Mg", 0.9799, 0.6407, 0.9291], ["Mg", 0.1986, 0.1232, 0.4343], ["Mg", 0.2359, 0.1522, 0.9705], ["O", 0.5583, 0.7607, 0.7511], ["Mg", 0.3284, 0.9099, 0.5598], ["O", 0.2381, 0.8969, 0.7331], ["Mg", 0.8686, 0.7233, 0.6816], ["Mg", 0.3913, 0.8083, 0.7557], ["Mg", 0.107, 0.9883, 0.6204], ["O", 0.3229, 0.0152, 0.9191], ["Mg", 0.3785, 0.7534, 0.101], ["Mg", 0.4411, 0.1366, 0.548], ["O", 0.0394, 0.9713, 0.9021], ["Mg", 0.893, 0.9208, 0.5316], ["Mg", 0.6802, 0.6339, 0.1334], ["O", 0.219, 0.9779, 0.2965], ["O", 0.1839, 0.2054, 0.8206], ["O", 0.4837, 0.996, 0.6871]]}, "run_times": ["r²SCAN and HSE06 on the channel's crystal in our DFT code (8 atoms): 8 s on 16 vCPUs (Intel Xeon).", "melt, quench and vibrations of the glass with PET-MAD, 6 runs (134 atoms): 2,278 to 2,480 s each on 4 vCPUs (AMD EPYC).", "r²SCAN relaxation of the glass in our DFT code, 6 runs (134 atoms): 249 to 712 s each on 16 vCPUs (Intel Xeon).", "levels of the glass in our DFT code, once with HSE06 and twice with dielectric-dependent PBE0, 6 runs (134 atoms): 522 to 969 s each on 16 vCPUs (Intel Xeon).", "melt and quench of the insulator on the channel with PET-MAD, 10 runs (304 atoms): 1,265 to 2,279 s each on 16 vCPUs (AMD EPYC).", "r²SCAN relaxation of the stack in our DFT code, 10 runs (400 atoms): 191 to 521 s each on 16 vCPUs (Intel Xeon)."]}